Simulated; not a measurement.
{"series": "adsorption of a growth species, as the crystal changes (reaction: InCH₃(g) → InCH₃*; face: (10-10); cover: none)", "what_changes": "the crystal", "about": "These values are gathered from the members' own records, and the series may have further members that aren't given here. A pair of members is compared in the methods that have both. The methods disagree on it if two put it in opposite orders, each by more than any stated margin, and it's otherwise too close to tell if one is within that margin. Signs are counted likewise. A percentage is null where the mean size is within the margin. Agreement between methods doesn't show that they're right.", "quantities": [{"quantity": "the adsorption energy, in eV", "methods_and_checks": ["Plane-wave PAW DFT on slabs in the DFT code, with no zero-point terms. A learned potential proposed the structures, r²SCAN+rVV10 converged them, and any other method is a single point on those. This sort of step hasn't been checked against measurements. Where 17 of our saddles' energies from the gas were set against experiments, mostly for small molecules on silicon and metals, r²SCAN+rVV10 was off by 0.38 eV on average (70% of their mean size), and too low in 16. On the same structures the error was 0.30 eV (55%) in rev-vdW-DF2, 0.28 eV (51%) in RPBE. RPBE has no dispersion term, so can put a state that dispersion binds, as it does a large adsorbed molecule, far too high. The methods' agreement is therefore also counted without it."], "members": [{"member": "AlN", "r²SCAN+rVV10": -2.19, "HSE06-D3(BJ)": -2.29, "rev-vdW-DF2": -1.89, "RPBE": -1.37, "ωB97M-V": -2.08}, {"member": "GaN", "r²SCAN+rVV10": -2.3, "HSE06-D3(BJ)": -2.34, "rev-vdW-DF2": -1.99, "RPBE": -1.44, "ωB97M-V": -2.18}, {"member": "InN", "r²SCAN+rVV10": -2.65, "HSE06-D3(BJ)": -2.67, "rev-vdW-DF2": -2.28, "RPBE": -1.74}], "agreement": {"margin": 0.03, "all methods but RPBE": {"on_each_member's_sign": {"agree": 3, "disagree": 0}, "on_each_pair's_order": {"agree": 3, "disagree": 0}}, "all methods": {"on_each_member's_sign": {"agree": 3, "disagree": 0}, "on_each_pair's_order": {"agree": 3, "disagree": 0}}, "HSE06-D3(BJ) against r²SCAN+rVV10": {"on_each_member's_sign": {"agree": 3, "disagree": 0}, "on_each_pair's_order": {"agree": 3, "disagree": 0}, "mean_difference": -0.0533, "mean_absolute_difference_as_percent_of_the_mean_size": 2.2, "mean_absolute_difference_in_changes_between_members_as_percent_of_their_mean_size": 17.4}, "rev-vdW-DF2 against r²SCAN+rVV10": {"on_each_member's_sign": {"agree": 3, "disagree": 0}, "on_each_pair's_order": {"agree": 3, "disagree": 0}, "mean_difference": 0.327, "mean_absolute_difference_as_percent_of_the_mean_size": 13.7, "mean_absolute_difference_in_changes_between_members_as_percent_of_their_mean_size": 15.2}, "ωB97M-V against r²SCAN+rVV10": {"on_each_member's_sign": {"agree": 2, "disagree": 0}, "on_each_pair's_order": {"agree": 1, "disagree": 0}, "mean_difference": 0.115, "mean_absolute_difference_as_percent_of_the_mean_size": 5.1, "mean_absolute_difference_in_changes_between_members_as_percent_of_their_mean_size": 9.1}, "RPBE against r²SCAN+rVV10": {"on_each_member's_sign": {"agree": 3, "disagree": 0}, "on_each_pair's_order": {"agree": 3, "disagree": 0}, "mean_difference": 0.863, "mean_absolute_difference_as_percent_of_the_mean_size": 36.3, "mean_absolute_difference_in_changes_between_members_as_percent_of_their_mean_size": 19.6}}}]}